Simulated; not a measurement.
{"formula": "Mg3BN3", "space_group": "P6_3/mmc", "property": "point defect", "of": {"defect": "interstitial H"}, "method": {"name": "r²SCAN supercell at one k-point, searched from several starting structures in PBEsol, corrected for its size, and set against HSE06's band edges", "program": "VASP 6.6.1, with our DFT code for the band edges and the permittivity, and pydefect 0.10.1 for the correction", "known_error": "Hydrogen's levels were 0.07 eV from measured ones on average in eight semiconductors; formation energies were 0.5 eV off for Schottky and Frenkel pairs, nearly all in halides, and a like calculation of neutral oxygen vacancies was 0.8 eV off."}, "notes": ["Charges from +1 to −1 were calculated, in a supercell of 126 atoms whose images lie 10.6 Å apart. There, at one mean-value k-point, away from Γ, VASP relaxed twelve defect structures with PBEsol, and then, with r²SCAN, the best at each charge that the defect held. A relaxation stops, often at its first step in the second functional, once it is predicted to gain under 4 meV more in the first or 8 meV in the second, and that gain is counted. One that runs out of steps may have up to 50 meV left. The size correction (after Kumagai and Oba) uses a static permittivity of 6.3 to 13.6 by axis.", "Only its likeliest places were calculated, so a lower one may have been missed. Only the nearest neighbours are listed, so longer bonds may be left out. HSE06 often makes so wide a gap too narrow, by a few tenths of an eV or, in the widest, by over 2 eV, so levels may lie further from one edge or both than is given, and one just inside the true gap may be missed. The edges' error also passes into the formation energies of charged states, and of those with a shallow or localised carrier.", "The remaining notes are on the crystal's structure and ground state.", "The gap in r²SCAN is typically 20 to 30% too narrow, by our tests."], "caution": "The crystal's structure or ground state is in some doubt; see the notes after the results.", "values": {"host_band_gap_eV": 2.53, "stable_charges": [1, -1], "transition_levels": [{"charges": "+1/-1", "above_valence_band_eV": 2.15, "below_conduction_band_eV": 0.38}], "formation_energy_with_fermi_level_at_valence_band_top_eV": {"+1": -0.89, "-1": 3.42}, "formation_energy_with_fermi_level_in_mid_gap_eV": 0.38, "growth_for_these_energies": {"favours_the_defect": "most", "chemical_potentials_from_elements_at_0_K_eV": {"H": -0.71}, "in_equilibrium_with": ["H₂ gas at 1000 K and 1 bar"]}}, "structure": {"cell": {"a": 3.535, "c": 16.006}, "sites": [["Mg", "2b", 0, 0, 0.25], ["Mg", "4f", "1/3", "2/3", 0.1227], ["B", "2a", 0, 0, 0], ["N", "2c", "1/3", "2/3", 0.25], ["N", "4e", 0, 0, 0.0837]], "relaxed_in": "r²SCAN", "starting_structure": "a measured one from the Crystallography Open Database"}, "ground_state": {"method": "r²SCAN", "program": "our DFT code", "energy_above_hull_meV_per_atom": 16, "magnetic_order": "none"}, "notes_on_the_results": {"notes": ["Aligned by the mean electrostatic potential, HSE06's valence-band top lies 0.60 eV below r²SCAN's, and its conduction-band bottom 0.15 eV above r²SCAN's, whose gap is 1.78 eV with the supercell's settings. Unless it is said below, a deep level stays put while those edges move, so its depth changes by that edge's shift.", "The level (+1/−1) takes more than one electron at once (negative U), and there the charge 0 lies 0.31 eV higher by a hydrogen-like estimate.", "At a charge of +1, it has 1 N at 1.03 Å. At a charge of −1, it has 1 B at 1.28 Å and 1 Mg at 1.95 Å.", "H₂ is taken as no richer than at 1000 K and 1 bar, and all else is at 0 K. With the Fermi level less than 0.89 eV above the valence-band top its energy is below zero, so it would form until it had pushed the Fermi level back.", "The remaining notes are on the crystal's structure and ground state.", "Only estimates put some other structures of this formula higher, so one may still be lower. They rest partly on a stored DFT result in our DFT code's r²SCAN+rVV10, shifted by a fit to the scale of our DFT code's r²SCAN, and partly on a structure that a learned potential relaxed, and DFT didn't."]}, "run_times": {"this_property": ["Our DFT code, r²SCAN single point (14 atoms, 98 k-points): 6 s on 4 vCPUs (AMD EPYC).", "Our DFT code, HSE06 single point (14 atoms, 98 k-points): 17 s on 16 vCPUs (AMD EPYC).", "Our DFT code, r²SCAN single point with band energies (14 atoms, 128 k-points, bands at 4 k-points): 8 s on 4 vCPUs (AMD EPYC).", "Our DFT code, r²SCAN DFPT Γ-point phonons, permittivity and Born charges with their ground state (14 atoms, 128 k-points, further k-points of its own for the field's response): 18 s on 16 vCPUs (AMD EPYC).", "pydefect, finite-size charge corrections, 12 runs: 2 to 4 s each on 4 vCPUs (AMD EPYC), summing to 32 s.", "Its runs, timed or not, include those on the perfect crystal, and any on an element, but not those behind its hull of competing phases."]}}